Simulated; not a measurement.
{"formula": "CaMgAu2", "space_group": "R-3m", "property": "Mössbauer parameters", "of": {"nucleus": "197Au"}, "method": {"name": "r²SCAN", "program": "dft", "known_error": "Those of linear gold(I) were 11 to 38% too small, and those of square-planar gold(III) up to 1.9 mm/s off, most of all where the measured one is near zero."}, "notes": ["Spin–orbit coupling is left out, which can move the gradients at and beside Au. In our tests it moved some heavy elements' by next to nothing, and Bi's in Bi₂Se₃ by over half.", "The line was fitted to shifts from −1.47 to +2.45 mm/s, so one outside that range may be further off."], "caution": "The crystal's structure or ground state is in some doubt; see the notes after the results.", "structure": {"cell": {"a": 4.659, "c": 14.086}, "sites": [["Ca", "3a", 0, 0, 0], ["Mg", "3b", 0, 0, 0.5], ["Au", "6c", 0, 0, 0.215]], "relaxed_in": "r²SCAN", "starting_structure": "a calculated one from the Alexandria database"}, "values": {"sites": {"Au": {"isomer_shift_mm_per_s": null, "quadrupole_splitting_mm_per_s": 1.56, "Vzz_1e21_V_per_m2": 14.7, "asymmetry": 0, "Vzz_axis": "along c (towards a neighbouring Ca)"}}}, "ground_state": {"method": "r²SCAN", "program": "dft", "energy_above_hull_meV_per_atom": 36, "magnetic_order": "none"}, "notes_on_the_results": {"notes": ["The parameters are for atoms at rest. Velocities are for the γ ray of 77.3 keV. The splitting has the sign of eQVzz, for the ground level's tabulated quadrupole moment Q of +547 mb (Stone, IAEA, INDC(NDS)-0833, 2021).", "At Au the isomer shift comes out as +5.57 mm/s.", "By Löwdin's projections in the DFT code, Au's d orbitals hold 9.78 electrons, and dxy + dx²−y² − (dxz + dyz)/2 − dz² is 0.00, with z along the axis of Vzz. These counts move charge from anions to cations, so they compare only between sites with like neighbours, and to about 0.03 electron. A positive imbalance makes Vzz more positive, but uneven p orbitals, which aren't counted, often outweigh it.", "The isomer shift is against a source in Pt, from the density at the nucleus by a straight line that is fitted to the measured shifts of 12 sites. It misses those by nearly a fifth of their range, so the shift isn't given as a value.", "The remaining notes are on the crystal's structure and ground state.", "Another structure of this formula, one from Alexandria in space group P4/mmm, lies 6 meV per atom below the crystal."]}, "run_times": {"this_property": ["r²SCAN single point with electric field gradients (4 atoms, 12,096 k-points): 96 s on 4 vCPUs (Intel Xeon).", "r²SCAN single point with electric field gradients on a coarser k-mesh as a check (4 atoms, 5,488 k-points): 29 s on 4 vCPUs (Intel Xeon).", "r²SCAN single point (4 atoms, 14×14×14 k-mesh): 18 s on 4 vCPUs (AMD EPYC).", "Together these used 9.5 vCPU-minutes."]}}